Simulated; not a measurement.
{"formula": "Nb2Mo4Al3C3", "space_group": "C2/c", "property": "electric field gradients and quadrupole couplings", "method": {"name": "r²SCAN", "program": "dft", "known_error": "In our tests on 74 crystals, 83 quadrupole couplings of various elements lay typically 10% from the measured ones, and within 25% four times in five, though small ones can be far off."}, "notes": ["The gradients are for atoms at rest. Vzz is the tensor's principal value of largest size. A coupling is the size of eQVzz/h, for the isotope's tabulated quadrupole moment Q (Stone, IAEA, INDC(NDS)-0833, 2021). A site's number counts its element's sites in the structure's order."], "caution": "Some of these results are doubtful; see the notes after them.", "structure": {"cell": {"a": 9.163, "b": 5.292, "c": 13.831, "beta": 102.76}, "sites": [["Nb", "8f", 0.0512, 0.0836, 0.9026], ["Mo", "8f", 0.1114, 0.417, 0.0851], ["Mo", "8f", 0.2218, 0.4161, 0.4149], ["Al", "4e", 0, 0.5346, 0.25], ["Al", "8f", 0.1906, 0.107, 0.2494], ["C", "4c", 0.25, 0.25, 0], ["C", "8f", 0.0816, 0.2447, 0.4999]], "relaxed_in": "r²SCAN", "starting_structure": "a calculated one from the Open Quantum Materials Database"}, "values": {"sites": {"Nb": {"Vzz_1e21_V_per_m2": 3.76, "asymmetry": 0.19, "isotope": "93Nb", "quadrupole_coupling_size_MHz": 29.1, "highest_NQR_line_MHz": 4.83}, "Mo1": {"Vzz_1e21_V_per_m2": -0.57, "asymmetry": 0.73, "isotope": "95Mo", "quadrupole_coupling_size_MHz": 0.303, "highest_NQR_line_MHz": 0.084}, "Mo2": {"Vzz_1e21_V_per_m2": -0.62, "asymmetry": 0.62, "isotope": "95Mo", "quadrupole_coupling_size_MHz": 0.332, "highest_NQR_line_MHz": 0.094}, "Al1": {"Vzz_1e21_V_per_m2": -3.93, "asymmetry": 0.41, "Vzz_axis": "at 36° to its shortest bond (to Mo)", "isotope": "27Al", "quadrupole_coupling_size_MHz": 13.9, "highest_NQR_line_MHz": 4.05}, "Al2": {"Vzz_1e21_V_per_m2": -3.92, "asymmetry": 0.39, "Vzz_axis": "at 36° to its shortest bond (to Mo)", "isotope": "27Al", "quadrupole_coupling_size_MHz": 13.9, "highest_NQR_line_MHz": 4.05}, "C1": {"Vzz_1e21_V_per_m2": 0.2, "asymmetry": 0.04}, "C2": {"Vzz_1e21_V_per_m2": 0.2, "asymmetry": 0.85}}}, "ground_state": {"method": "r²SCAN", "program": "dft", "energy_above_hull_meV_per_atom": 71, "magnetic_order": "none"}, "notes_on_the_results": {"notes": ["By Löwdin's projections, Al1's p orbital along the axis of Vzz holds 0.94 electrons, and the two across it 0.66 each on average; Al2's p orbital along the axis of Vzz holds 0.94 electrons, and the two across it 0.66 each on average. These counts move charge from anions to cations, so they compare only between sites with like neighbours, and to about 0.03 electron. In our tests such counts followed large changes of a gradient, but not always those of about 10%.", "At Nb, Mo1, Mo2, C1 and C2, a coarser mesh of k-points may change the gradient by up to a quarter, or by 0.04 × 10²¹ V/m² where it is small.", "Where the asymmetry is near 1, Vzz's sign and axis say little."]}, "run_times": {"this_property": ["r²SCAN single point with electric field gradients, 2 runs (24 atoms): 17 s (300 k-points) and 24 s (576 k-points) on 16 vCPUs (AMD EPYC).", "r²SCAN single point (24 atoms, 300 k-points): 29 s on 16 vCPUs (AMD EPYC).", "Together these used 19 vCPU-minutes."]}}